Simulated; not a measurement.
{"formula": "CrP3O9", "space_group": "Cc", "property": "band gap and magnetic moments under pressure", "method": {"name": "r²SCAN+U (U = 1 eV on Cr), from cells of slightly less and more volume with the shape and atoms relaxed, at 0 K", "program": "dft", "known_error": "In our tests of r²SCAN on nine mostly stiff crystals without moments, the gap's dE/d ln V was on average 1.0 eV from the measured one and its dE/dP 7 meV per GPa, though a soft crystal's error per GPa can be many times that, and those tests say nothing of a magnet's slopes."}, "notes": ["The remaining notes are on the crystal's structure and ground state.", "In our tests on oxides, the gap in r²SCAN with a U missed measured ones by 0.5 eV on average, and was about as often too wide as too narrow.", "r²SCAN+U can choose the wrong magnetic order, or give one to a crystal that really has none."], "caution": "Some of these results are doubtful; see the notes after them.", "values": {"gap_slope_with_pressure_meV_per_GPa": 63.0, "gap_slope_with_log_volume_eV": -4.18, "least_direct_gap_slope_with_log_volume_eV": null, "log_moment_slope_with_log_volume": 0.01, "hydrostatic_bulk_modulus_GPa": 66.5}, "structure": {"cell": {"a": 13.064, "b": 6.427, "c": 9.369, "beta": 126.55}, "sites": [["Cr", "4a", 0, 0.239, 0], ["P", "4a", 0.1358, 0.102, 0.8216], ["P", "4a", 0.2429, 0.4499, 0.7365], ["P", "4a", 0.362, 0.0861, 0.6758], ["O", "4a", 0.0269, 0.1155, 0.8329], ["O", "4a", 0.1181, 0.0358, 0.181], ["O", "4a", 0.1518, 0.4074, 0.0893], ["O", "4a", 0.1664, 0.3284, 0.7918], ["O", "4a", 0.265, 0.05, 0.007], ["O", "4a", 0.2779, 0.2827, 0.647], ["O", "4a", 0.3577, 0.4608, 0.4023], ["O", "4a", 0.3962, 0.029, 0.3368], ["O", "4a", 0.4682, 0.1509, 0.6683]], "relaxed_in": "r²SCAN+U (U = 1 eV on Cr)", "starting_structure": "a calculated one from the Materials Project"}, "ground_state": {"method": "r²SCAN+U", "program": "dft", "energy_above_hull_meV_per_atom": 9, "band_gap_eV": 3.58, "magnetic_order": "ferromagnetic", "kind_of_order_is_decided_in_this_method": false}, "notes_on_the_results": {"notes": ["With 2% less and more volume (steps of 0.02 in ln V), and the shape and atoms relaxed, in the same magnetic order, the pressure changes by +1.37 and −1.29 GPa, which is a bulk modulus of 66.5 GPa. Each 1% of volume changes a by 0.37%, b by 0.19% and c by 0.37%, and the angles too.", "The r²SCAN+U gap changes by +80 meV when squeezed and by −88 meV when stretched, so dE/d ln V is −4.18 eV and dE/dP is 63.0 meV per GPa.", "The least direct gap changes by +52 meV when squeezed and by −84 meV when stretched. Those make no single slope. The squeezed side alone gives a dE/d ln V of −2.61 eV and the stretched side −4.20, and neither counts as a result.", "The integral of the spin density's size, which is 0.24 μB per atom, changes by −0.02% when squeezed and by +0.02% when stretched, so d ln m/d ln V is 0.01. The net moment doesn't change.", "The remaining notes are on the crystal's structure and ground state.", "The crystal lies 9 meV per atom above another structure of this formula, a measured one (COD 2106239) in space group P2_1/c.", "The magnetic order is undecided, since the lowest states are too close to rank with confidence.", "The gap depends on the order: in r²SCAN+U and on the same k-points, another state, with opposed spins and no net moment, has a gap that is 0.20 eV wider."]}, "run_times": {"this_property": ["r²SCAN+U relaxation in a fixed cell, 7 runs (26 atoms, 144 k-points, spin-polarised): from 99 s (3 steps) to 2.6 min (6 steps) on 16 vCPUs (AMD EPYC), summing to 14 min.", "r²SCAN+U single point with band energies, 3 runs (26 atoms, 144 k-points, spin-polarised): from 42 s (bands at 43 k-points) to 60 s (bands at 44 k-points) on 16 vCPUs (AMD EPYC), summing to 2.5 min.", "Together these used 4.5 vCPU-hours."]}}